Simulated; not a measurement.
{"formula": "MnRuSn4", "space_group": "I4/mcm", "property": "magnetic ground state among collinear orders", "method": {"name": "r²SCAN", "program": "dft", "known_error": "On metals of V to Ni other than oxides and halides in our tests, it told rightly whether a magnet has a net moment or is an antiferromagnet in 82 of 96, made strong magnets' net moments 14% too large on average, and gave moments to 13 of 22 that have no magnetic order. Its competing phases and elements may have used any of our builds. Put on one zero, their energies agreed within 0.13 meV per atom in nine of ten, but about one magnetic run in fifty ended in another state."}, "notes": ["The moments are spins alone, and a site's is that within a sphere whose radius is about 0.4 of its atom's shortest bond.", "The values with spin–orbit coupling rest on a further run, with no atom moved and the spins started along c. All the others leave it out.", "Plain r²SCAN's moments in the antiferromagnetic metals that we tested were about right where the measured ones are large, but 1 to 2 μB too high where those are about 2 μB or less. Plain r²SCAN also gives moments, small or large, to many metals that have no magnetic order."], "caution": "Some of these results are doubtful; see the notes after them.", "values": {"magnetic_order": "antiferromagnetic", "kind_of_order_is_decided_in_this_method": true, "net_moment_μB_per_formula_unit": 0.0, "site_moments_μB": {"Mn": [4.03, -4.03]}, "with_spin_orbit": {"sizes_of_spin_moments_μB": {"Mn": 4.04}}, "without_it_on_the_same_k_points": {"sizes_of_spin_moments_μB": {"Mn": 4.04}}, "list_of_orders": [{"order": "the ground state's order (spins opposed in all of the Mn–Mn pairs at 4.73 Å and all at 5.62 Å)", "energy_meV_per_magnetic_atom": -164}, {"order": "spins opposed in all of the Mn–Mn pairs at 4.73 Å and none at 5.62 Å", "energy_meV_per_magnetic_atom": -131}, {"order": "spins opposed in half of the Mn–Mn pairs at 4.73 Å and none at 5.62 Å", "energy_meV_per_magnetic_atom": -86}, {"order": "spins opposed in half of the Mn–Mn pairs at 4.73 Å and half at 5.62 Å", "energy_meV_per_magnetic_atom": -74}, {"order": "parallel spins", "energy_meV_per_magnetic_atom": 0}]}, "structure": {"cell": {"a": 6.666, "c": 11.219}, "sites": [["Mn", "4c", 0, 0, 0], ["Ru", "4a", 0, 0, 0.25], ["Sn", "16l", 0.1565, 0.6565, 0.1361]], "relaxed_in": "r²SCAN", "starting_structure": "a calculated one from the Alexandria database"}, "ground_state": {"method": "r²SCAN", "program": "dft", "energy_above_hull_meV_per_atom": 0}, "notes_on_the_results": {"notes": ["By their coarse meshes of k-points, the list's energies can be several meV off.", "Spins are opposed in all of the Mn–Mn pairs at 4.71 Å and in all at 5.61 Å. The spins form alternating (101) layers, 2.9 Å apart.", "This is the lowest state found from eight collinear starts. The list's distances and energies, per Mn, are from rougher runs with fewer k-points, on the structure relaxed from parallel spins. With the two compared states relaxed and with the full k-points, this state lies 163 meV per Mn below parallel spins. The list leaves out further states, from −69 up."]}}